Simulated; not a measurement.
{"formula": "Cs2K3NpO6", "space_group": "C2/m", "property": "relaxed structure and formation energy", "method": {"name": "r²SCAN", "program": "dft", "known_error": "On compounds of Pa to Cm in our tests, with or without rVV10, it missed over 50 measured formation enthalpies by 0.07 to 0.08 eV per atom and 147 volumes by 2.2% on average."}, "notes": ["A learned potential took the relaxation's first steps, and DFT finished it. No distortion of lower symmetry was looked for, except any that an order of spins or orbitals brings, so the crystal may be unstable against one.", "The values with spin–orbit coupling rest on a further run, with no atom moved. All the others leave it out. With Pa to Cm we haven't tested the coupling's effect on the formation energy against measurement, and it can differ much between functionals and between programs.", "The hull is built from a list of measured and predicted phases of these elements, in the same method. Most of those were relaxed by a learned potential and then loosely by DFT, which in a few left the potential's cell as it was.", "In our tests the cohesive energies of Th to Cm missed by up to 1 eV per atom.", "A label such as K1 counts that element's sites, in the structure's order.", "The formation energy is relative to bcc Cs, bcc K, α-Np and O₂ molecules.", "Our list of phases has no other structure of this formula, so none was compared.", "Neptunium has no stable isotope, so this crystal is radioactive.", "Where empty 5f levels set the gap, that in r²SCAN can be far narrower than a hybrid functional's, and we haven't tested it against measurement.", "With spin–orbit coupling a gap in r²SCAN is usually too narrow, so it needn't be nearer the real one than the gap without."], "structure": {"cell": {"a": 7.01, "b": 12.246, "c": 6.375, "beta": 112.76}, "sites": [["Cs", "4g", 0, 0.1693, 0], ["K", "2c", 0, 0, 0.5], ["K", "4h", 0, 0.3495, 0.5], ["Np", "2b", 0, 0.5, 0], ["O", "4i", 0.326, 0, 0.189], ["O", "8j", 0.1847, 0.3832, 0.209]], "relaxed_in": "r²SCAN", "before_relaxation": {"source": "a calculated one from the Alexandria database", "space_group": "C2/m", "cell": {"a": 7.046, "b": 12.399, "c": 6.501, "beta": 112.42}, "sites": [["Cs", "4g", 0, 0.1698, 0], ["K", "2c", 0, 0, 0.5], ["K", "4h", 0, 0.354, 0.5], ["Np", "2b", 0, 0.5, 0], ["O", "4i", 0.324, 0, 0.1871], ["O", "8j", 0.1837, 0.3842, 0.2069]]}}, "values": {"formation_energy_eV_per_atom": -2.169, "energy_above_hull_meV_per_atom": 30, "cohesive_energy_eV_per_atom": 4.28, "band_gap_eV": 1.58, "gap_is_direct": true, "least_direct_gap_eV": 1.58, "density_g_per_cm3": 4.71, "volume_Å3_per_atom": 21.03, "magnetic_order": "none", "formation_energy_with_spin_orbit_eV_per_atom": -2.202, "band_gap_with_spin_orbit_eV": 1.26, "least_direct_gap_with_spin_orbit_eV": 1.26, "dimensions_of_bonding": 3, "is_polar": false, "nearest_neighbours_Å": {"Np–O": 2.02, "K–O": 2.64, "Cs–O": 2.97}, "neighbours": {"Cs": "6 O (2 at 2.97, 2 at 3.00 and 2 at 3.06 Å)", "K1": "6 O (4 at 2.68 and 2 at 3.56 Å) [2 more O at 4.09 Å]", "K2": "4 O (2 at 2.64 and 2 at 2.67 Å) [KO₄, all to one side, with angles of 65, 91, 102 and 162°]", "Np": "6 O (2 at 2.02 and 4 at 2.04 Å) [NpO₆ octahedron]", "O1": "1 Np at 2.02 Å, 3 K (2 at 2.64 and 1 at 3.56 Å) and 2 Cs at 2.97 Å", "O2": "1 Np at 2.04 Å, 2 K at 2.67 and 2.68 Å and 2 Cs at 3.00 and 3.06 Å"}, "shortest_distances_of_other_pairs_Å": {"K–Np": 3.68, "K–K": 3.69, "Cs–K": 3.72}, "lowest_mixture_of_other_formulas": [{"formula": "K5NpO6", "space_group": "C2/m", "share_of_atoms": 0.6, "formation_energy_eV_per_atom": -2.224, "structure_is_by_analogy": true}, {"formula": "Cs5NpO6", "space_group": "C2/m", "share_of_atoms": 0.4, "formation_energy_eV_per_atom": -2.16, "structure_is_by_analogy": true}], "energy_above_that_mixture_meV_per_atom": 30}, "notes_on_the_results": {"notes": ["No moments survive from a start with parallel spins.", "The band gap is direct, at the zone-boundary point k = (0.5, 0.5, −0.5). The conduction bands are as low at the zone-boundary point k = (0, 1, 0.5), to within 0.01 eV. Here k is in the reciprocal axes of the conventional cell."]}, "run_times": {"relaxation_and_ground_state": ["The learned potential PET-OMat, first guess at the structure, which DFT may not use (12 atoms): 8 s on 4 vCPUs (AMD EPYC).", "r²SCAN single point, 3 runs (12 atoms): from 11 s (3×3×3 k-mesh) to 57 s (36 k-points, spin-polarised) on 4 vCPUs (Intel Xeon), summing to 90 s.", "r²SCAN single point (12 atoms, 36 k-points, spin-polarised): 30 s on 16 vCPUs (Intel Xeon).", "r²SCAN relaxation (12 atoms, 36 k-points, 6 steps): 48 s on 4 vCPUs (Intel Xeon).", "r²SCAN single point with band energies (12 atoms, 36 k-points, bands at 98 k-points): 10 s on 16 vCPUs (Intel Xeon).", "r²SCAN single point with band energies (12 atoms, 36 k-points, bands at 53 k-points): 26 s on 4 vCPUs (Intel Xeon).", "r²SCAN+SOC single point with band energies, 2 runs (12 atoms, 3×3×3 k-mesh): 33 s (bands at 11 k-points) and 2.4 min (with a search for the band edges over many further k-points) on 16 vCPUs (Intel Xeon).", "Together these used 70 vCPU-minutes."]}}